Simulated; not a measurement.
{"formula": "Sr3Ag3Au", "space_group": "C2/m", "property": "orbital make-up of the electronic states", "method": {"name": "r²SCAN, with Löwdin's projections of the states", "program": "our DFT code", "known_error": "In our tests on 61 crystals, our DFT code and VASP agreed within 0.05 eV on a centre and 1 point on a share nine times in ten, but another choice of orbitals often changes a share by 10 to 60% of itself, and typically moves a centre by 0.1 eV, or by 0.3 for an early metal's d and 0.7 for a metal's p."}, "notes": ["Our DFT code projects the states on free atoms' orbitals, made orthogonal by Löwdin's method, and our own script averages over energy, so counts and shares are approximate.", "A shell's centre is the mean energy of the middle 80% of its filled states, over all its element's atoms, and its marks are the means around their 10% and 90% points. Its count includes its share of the bonds, so a formally empty shell has one too.", "Energies are from the Fermi level, and states are counted down to −12 eV. A shell may have gaps between its marks, so its centre is a mean and needn't be a level. Weight in a distant band can pull a mark far out, and the centre too.", "Densities of states are of both spins, and are converged to about 5%, except beside narrow peaks and in dips. Those at the Fermi level are averaged over about 0.1 eV, so beside a steep edge they take in its tail.", "The empty d shell of Sr is projected on for the shares, and not for the counts.", "The d shell of Sr is wide enough to take in part of the neighbours' states, so its weight at the Fermi level can be too high.", "These states are calculated without spin–orbit coupling, which would split Au 5d."], "caution": "Some of these results are doubtful; see the notes after them.", "structure": {"cell": {"a": 11.507, "b": 4.591, "c": 16.259, "beta": 109.08}, "sites": [["Sr", "4i", 0.051, 0, 0.3944], ["Sr", "4i", 0.1045, 0, 0.9223], ["Sr", "4i", 0.2511, 0, 0.2383], ["Ag", "4i", 0.373, 0, 0.4579], ["Ag", "4i", 0.3957, 0, 0.922], ["Ag", "4i", 0.4618, 0, 0.7685], ["Au", "4i", 0.2521, 0, 0.6172]], "relaxed_in": "r²SCAN", "starting_structure": "a calculated one from the Alexandria database"}, "values": {"filled_shells": {"Ag 4d": {"electrons_per_atom": 9.9, "centre_eV": -5.0, "lower_mark_eV": -5.7, "upper_mark_eV": -4.1}, "Au 5d": {"electrons_per_atom": 9.9, "centre_eV": -4.56, "lower_mark_eV": -5.7, "upper_mark_eV": -3.7}}, "states_at_the_fermi_level_per_eV_per_atom": 0.53, "mean_states_per_eV_per_atom_in_ranges_from_the_fermi_level": {"−1.5 to 0 eV": 0.32, "−0.3 to 0 eV": 0.43, "0 to 0.3 eV": 0.51, "0 to 1.5 eV": 0.71}, "shares_at_the_fermi_level_percent": {"Sr 4d": 55, "Ag 4d": 2, "Au 5d": 1, "the rest": 42}, "states_at_the_fermi_level_per_eV_per_atom_of_its_element": {"Sr 4d": 0.67, "Ag 4d": 0.03, "Au 5d": 0.048}}, "ground_state": {"method": "r²SCAN", "program": "our DFT code", "energy_above_hull_meV_per_atom": 35, "magnetic_order": "none"}, "notes_on_the_results": {"notes": ["Within 1.5 eV of the Fermi level the density of states, per eV and atom and averaged over about 0.1 eV, is highest (0.89) at +1.40 eV. Within 1.5 eV of the Fermi level it is lowest (0.23) at −1.40 eV.", "The rest of the states lies in shells that aren't named, such as most elements' outer s, or in no orbital, as between the atoms. At the Fermi level it is so large that the named shells are a poor description. Most metals' empty p shells aren't projected on, so their neighbours' counts and shares take in part of that weight."]}, "run_times": {"this_property": ["Our DFT code, r²SCAN single point with density of states, 2 runs (14 atoms, 9×9×9 k-mesh, 16×16×16 k-mesh for the density of states): 3.9 to 7.3 min each on 16 vCPUs.", "Of these, the runs added for the analysis of the shells (methods run: r²SCAN) used 1.9 vCPU-hours.", "Of these, the runs added for the analysis of the Fermi level (methods run: r²SCAN) used 63 vCPU-minutes.", "A calculation may also rest on runs that weren't added for it."]}}